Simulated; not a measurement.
{"formula": "Sc4InBiO", "space_group": "Cmcm", "property": "magnetic ground state among collinear orders", "method": {"name": "r²SCAN", "program": "dft", "known_error": "On metals with no moment on V to Ni or in an f shell in our tests, it told rightly whether a magnet has a net moment or is an antiferromagnet in 4 of 7, gave moments to 7 of 18 that have no magnetic order, and made weak magnets' moments several times too large. Its competing phases and elements may have used any of our builds. Put on one zero, their energies agreed within 0.13 meV per atom in nine of ten, but about one magnetic run in fifty ended in another state."}, "notes": ["The moments are spins alone, and a site's is that within a sphere whose radius is about 0.4 of its atom's shortest bond.", "A label such as Sc1 counts that element's sites, in the structure's order.", "The values with spin–orbit coupling rest on a further run, with no atom moved and the spins started along c. All the others leave it out.", "The polarisation is averaged over about 0.1 eV."], "caution": "Some of these results are doubtful; see the notes after them.", "values": {"magnetic_order": "ferromagnetic", "kind_of_order_is_decided_in_this_method": true, "net_moment_μB_per_formula_unit": 1.71, "magnetisation_T": 0.14, "site_moments_μB": {"Sc1": 0.25, "Sc2": 0.29, "Sc3": 0.18, "In": -0.04, "Bi": -0.04}, "spin_polarisation_at_fermi_level_percent": 25, "with_spin_orbit": {"sizes_of_spin_moments_μB": {"Sc": 0.22}, "net_spin_moment_μB_per_formula_unit": 1.69}, "without_it_on_the_same_k_points": {"sizes_of_spin_moments_μB": {"Sc": 0.22}, "net_spin_moment_μB_per_formula_unit": 1.67}, "list_of_orders": [{"order": "parallel spins", "energy_meV_per_magnetic_atom": 0}, {"order": "spins opposed in all of the Sc1–Sc1 pairs at 4.04 Å (0.2 μB on only 1/4 of the Sc)", "energy_meV_per_magnetic_atom": 14.9}, {"order": "no moments", "energy_meV_per_magnetic_atom": 20}]}, "structure": {"cell": {"a": 6.124, "b": 15.417, "c": 6.125}, "sites": [["Sc", "4c", 0, 0.0857, 0.25], ["Sc", "4c", 0, 0.4085, 0.25], ["Sc", "8d", 0.25, 0.25, 0], ["In", "4c", 0, 0.8918, 0.25], ["Bi", "4c", 0, 0.6046, 0.25], ["O", "4c", 0, 0.2511, 0.25]], "relaxed_in": "r²SCAN", "starting_structure": "a calculated one from the Alexandria database"}, "ground_state": {"method": "r²SCAN", "program": "dft", "energy_above_hull_meV_per_atom": 81}, "notes_on_the_results": {"notes": ["By their coarse meshes of k-points, the list's energies can be several meV off.", "The pairs that O bridges at over 140° are Sc–O–Sc at 4.33 Å (179°) and 4.98 Å (180°). DFT often gives a metal weak moments that the real one lacks, so this one's may not be real.", "This is the lowest state found from 22 collinear starts. The list's distances and energies, per Sc, are from rougher runs with fewer k-points, on the structure relaxed from parallel spins. With the two compared states relaxed and with the full k-points, the best other state lies 12.9 meV per Sc higher."]}}